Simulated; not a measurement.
{"material": "amorphous SiO₂/largely crystalline HfO₂ with an oxide layer of Ce", "family": "dipole layers between amorphous silica and largely crystalline hafnia", "design": {"dopant": "Ce", "codopant": null, "share": 50}, "added_cations_1e14_per_cm2": {"Ce": 7.26}, "method": "Learned potentials made this structure. NEP89 quenched the two films, and PET-MAD relaxed them, and then, with every mass set to 25 u, melted the middle of the stack at 5000 K, held it at 3200 K for 4.5 ps, cooled it to 1400 K in 9 ps and then to 100 K, and relaxed it. r²SCAN at 500 eV (PAW, Γ point, dipole correction) then relaxed it for up to 12 steps, towards 0.12 eV/Å. Atoms tagged 0 stayed where the potentials put them, and those tagged 2 moved as one body. The undoped stacks' and crystalline oxides' values were calculated beforehand in the DFT code, with the same PAW files. A threshold shift is the vacuum step of a blank, which is the same stack with a layer of HfO₂, less this stack's.", "check_against_measurements": "This method missed its check: for six elements, differences between mean shifts were 0.32 V off, where 0.25 was allowed and predicting no change gives 0.44. That supports a large change's direction, and not its size. The other quantities are unchecked. No measured shift was compared for Ce.", "limits": "There is no silicon channel, gate metal or fixed charge, and the layer was put at the interface by hand. The potentials have no explicit long-range electrostatics. PET-MAD's energies favour large dipoles more than r²SCAN's do, so it probably exaggerates differences between layers. The slab's free faces can set its gap. The melt's height is fixed by an assumed volume for each oxide, which the added thickness mostly repeats.", "note": "This is one small glass. Its step scatters from glass to glass by 0.6 to 1.2 V, depending on the layer, so only the mean of many is a prediction. A state's shares are as the DFT code divides it among the atoms, and another division would give other shares.", "zero_of_the_shifts": "The blank only adds HfO₂ to HfO₂, which should shift nothing, yet its vacuum step lies 0.26 ± 0.05 V from that of the stack with no layer, for an unknown cause. So the zero of these shifts is unsure by about that much, and those from the blank were mostly more negative than the measured ones.", "threshold_shift_of_all_cells_V": {"mean": -0.481, "standard_error": 0.057, "cells": 124, "mean_from_the_stack_with_no_layer": -0.22}, "r2SCAN": {"vacuum_step_hafnia_less_silica_eV": -1.197, "slab_gap_eV": 1.556, "highest_filled_state_shares": {"Si": 0.0, "O": 0.95, "Hf": 0.05, "Ce": 0.0}, "lowest_empty_state_shares": {"Si": 0.0, "O": 0.04, "Hf": 0.0, "Ce": 0.96}, "threshold_shift_V": -0.312, "largest_force_left_eV_per_angstrom": 0.478, "dopants": {"Ce": {"effective_coordination_number": 4.68, "oxygen_bond_angstrom": 2.213, "share_of_its_oxygens_on_Si": 0.33, "share_of_its_oxygens_on_Hf": 0.42}}, "Si_O_Si_bridges": 44, "oxygens_on_one_Si": 8, "O_O_bonds": 0}, "structure_from_the_learned_potentials": {"cell_angstrom": [10.5, 10.5, 30.0], "elements": "Si O O O O O O Si O Si O O Si O Si Si O O O O O O O Si O Si Si Si O Si O O Si O Si O O O Si Si O O O O O O Si Si O O O O O O Si Si O O O O O Si Si O O O O Si O Si O Si O Hf Hf O Hf Hf Hf O O Hf Hf O O Hf Hf O Hf O O O O O O O Hf O Hf Hf O O O Hf O O O O O O Hf O O Hf O O O Hf O O O Hf O O O Hf O Hf O O O O O O O Hf Hf O Hf Hf O O O O Ce O Ce O Ce O Ce O Ce O O O O Ce O Ce O O O O O O O Ce", "tags": "000101010101000101100110101010011100000101101001111000110010110010111110122221212221221211212122211112212211221111111222222112211121212112212111111111111111111111111111", "positions_angstrom": [[4.192, 7.309, 6.591], [10.113, 2.678, 7.267], [5.676, 0.878, 5.469], [6.81, 4.203, 12.645], [7.445, 2.252, 6.975], [4.174, 4.915, 12.536], [2.158, 2.069, 6.746], [5.606, 8.38, 12.061], [2.629, 6.923, 6.364], [0.972, 2.603, 12.597], [1.363, 6.406, 8.692], [2.31, 5.191, 10.872], [7.486, 5.762, 8.926], [6.693, 7.176, 8.812], [5.198, 10.013, 6.288], [8.411, 0.306, 10.146], [8.448, 8.192, 6.725], [7.551, 5.357, 10.472], [0.589, 5.451, 13.756], [10.499, 6.681, 6.324], [5.989, 3.708, 5.601], [3.91, 3.297, 10.317], [2.265, 7.762, 10.859], [3.377, 1.341, 7.541], [1.516, 9.736, 12.332], [1.363, 6.176, 7.064], [10.481, 10.306, 12.616], [5.959, 2.256, 6.351], [6.477, 9.525, 12.808], [1.162, 3.162, 7.427], [6.44, 9.789, 7.309], [8.723, 5.896, 12.759], [1.468, 6.444, 10.306], [9.584, 10.468, 11.225], [8.837, 1.728, 7.572], [5.156, 6.067, 6.232], [8.263, 9.516, 9.128], [6.666, 4.734, 7.972], [5.213, 7.354, 9.429], [10.21, 5.311, 12.419], [4.788, 8.552, 5.685], [8.608, 3.554, 14.519], [4.735, 5.937, 10.12], [4.737, 2.256, 7.452], [6.992, 0.619, 10.879], [1.644, 3.34, 8.983], [6.424, 5.077, 6.377], [6.403, 0.652, 12.4], [7.445, 1.583, 13.237], [2.193, 1.938, 18.683], [10.391, 3.723, 12.064], [8.926, 6.031, 8.242], [8.643, 1.626, 9.18], [3.774, 10.405, 6.957], [7.257, 3.114, 13.787], [7.301, 5.62, 12.062], [4.245, 7.67, 8.189], [7.83, 5.786, 5.877], [5.349, 8.557, 10.478], [1.404, 4.589, 6.741], [2.191, 7.479, 13.606], [2.465, 8.434, 12.348], [8.938, 6.659, 6.732], [8.978, 0.225, 6.96], [0.198, 1.312, 13.206], [2.813, 1.052, 9.039], [0.08, 6.25, 11.108], [2.557, 2.412, 9.966], [1.77, 2.026, 11.271], [3.887, 4.806, 10.961], [6.336, 6.937, 12.351], [8.029, 9.513, 7.517], [4.014, 8.638, 17.036], [9.295, 1.6, 24.104], [4.047, 9.433, 23.003], [0.548, 7.994, 24.528], [5.796, 1.598, 24.105], [0.536, 3.231, 19.134], [9.295, 6.849, 24.103], [4.101, 9.692, 20.703], [2.297, 8.316, 22.711], [7.544, 9.436, 23.006], [2.296, 6.846, 24.1], [7.54, 4.468, 20.817], [0.542, 5.553, 24.47], [0.546, 4.182, 23.002], [9.271, 5.888, 20.369], [7.541, 5.556, 24.477], [2.276, 0.616, 20.371], [8.907, 0.357, 16.234], [7.547, 2.748, 24.53], [9.207, 9.796, 18.985], [5.796, 3.068, 22.715], [5.765, 7.396, 18.896], [7.547, 7.997, 24.531], [4.045, 7.994, 24.529], [7.544, 4.186, 23.004], [4.012, 1.726, 20.486], [7.536, 8.455, 19.291], [5.805, 0.619, 20.345], [7.482, 9.678, 20.913], [2.296, 3.066, 22.71], [4.044, 2.745, 24.529], [3.894, 8.4, 19.065], [7.541, 0.306, 24.479], [9.284, 0.347, 22.519], [2.267, 4.468, 18.934], [2.213, 7.292, 18.844], [0.548, 2.744, 24.528], [2.291, 0.342, 22.518], [2.238, 5.862, 20.387], [7.52, 6.973, 20.7], [4.072, 4.422, 20.809], [3.959, 3.192, 19.02], [7.028, 8.816, 16.105], [9.199, 7.32, 18.786], [5.839, 2.02, 18.787], [0.546, 9.432, 23.002], [9.294, 8.32, 22.715], [5.791, 0.345, 22.519], [0.542, 0.303, 24.472], [4.046, 4.183, 23.002], [2.292, 5.592, 22.517], [3.981, 6.955, 20.6], [2.171, 9.844, 18.825], [5.796, 6.846, 24.104], [5.79, 5.595, 22.517], [5.73, 5.891, 20.401], [5.248, 0.318, 15.516], [0.543, 9.694, 20.839], [4.046, 0.303, 24.474], [0.348, 3.012, 17.013], [5.797, 8.319, 22.715], [4.109, 8.641, 12.677], [9.283, 5.596, 22.518], [7.566, 3.185, 19.197], [9.298, 0.641, 20.452], [9.295, 3.07, 22.715], [2.296, 1.597, 24.102], [0.475, 8.49, 19.094], [4.045, 5.552, 24.473], [0.48, 6.99, 20.59], [2.36, 0.736, 15.491], [0.48, 4.472, 20.842], [5.024, 8.461, 15.403], [7.514, 1.718, 20.686], [2.707, 5.444, 14.054], [4.121, 3.309, 16.87], [7.017, 0.733, 16.78], [9.31, 4.571, 18.786], [5.733, 4.681, 16.481], [7.528, 3.191, 17.121], [3.967, 1.829, 14.615], [9.783, 9.34, 13.704], [4.912, 1.179, 12.712], [9.982, 6.587, 15.975], [4.354, 6.188, 15.335], [9.264, 8.468, 15.631], [5.732, 4.58, 18.82], [9.307, 4.566, 16.275], [9.274, 2.016, 18.935], [2.118, 3.129, 13.651], [5.956, 3.056, 14.797], [7.399, 5.743, 16.111], [0.379, 9.126, 17.01], [6.211, 9.987, 18.675], [0.579, 1.754, 20.633], [0.864, 0.773, 16.867]]}, "structure_after_r2SCAN": {"cell_angstrom": [10.5, 10.5, 30.0], "elements": "Si O O O O O O Si O Si O O Si O Si Si O O O O O O O Si O Si Si Si O Si O O Si O Si O O O Si Si O O O O O O Si Si O O O O O O Si Si O O O O O Si Si O O O O Si O Si O Si O Hf Hf O Hf Hf Hf O O Hf Hf O O Hf Hf O Hf O O O O O O O Hf O Hf Hf O O O Hf O O O O O O Hf O O Hf O O O Hf O O O Hf O O O Hf O Hf O O O O O O O Hf Hf O Hf Hf O O O O Ce O Ce O Ce O Ce O Ce O O O O Ce O Ce O O O O O O O Ce", "tags": "000101010101000101100110101010011100000101101001111000110010110010111110122221212221221211212122211112212211221111111222222112211121212112212111111111111111111111111111", "positions_angstrom": [[4.192, 7.309, 6.591], [10.113, 2.678, 7.267], [5.676, 0.878, 5.469], [6.637, 4.189, 12.447], [7.445, 2.252, 6.975], [3.987, 4.951, 12.685], [2.158, 2.069, 6.746], [5.459, 8.33, 12.08], [2.629, 6.923, 6.364], [0.867, 2.659, 12.472], [1.363, 6.406, 8.692], [2.26, 5.245, 10.867], [7.486, 5.762, 8.926], [6.693, 7.176, 8.812], [5.198, 10.013, 6.288], [8.398, 0.306, 10.109], [8.448, 8.192, 6.725], [7.585, 5.374, 10.457], [0.34, 5.34, 13.78], [10.499, 6.681, 6.324], [5.989, 3.708, 5.601], [3.853, 3.332, 10.424], [2.184, 7.847, 10.77], [3.377, 1.341, 7.541], [1.477, 9.788, 12.354], [1.363, 6.176, 7.064], [10.44, 10.364, 12.548], [5.959, 2.256, 6.351], [6.317, 9.505, 12.821], [1.162, 3.162, 7.427], [6.44, 9.789, 7.309], [8.62, 5.878, 12.742], [1.421, 6.486, 10.294], [9.611, 10.546, 11.152], [8.837, 1.728, 7.572], [5.156, 6.067, 6.232], [8.263, 9.516, 9.128], [6.666, 4.734, 7.972], [5.213, 7.354, 9.429], [10.105, 5.317, 12.343], [4.788, 8.552, 5.685], [8.504, 3.528, 14.2], [4.722, 5.953, 10.205], [4.737, 2.256, 7.452], [6.945, 0.507, 10.799], [1.644, 3.34, 8.983], [6.424, 5.077, 6.377], [6.276, 0.587, 12.265], [7.31, 1.53, 13.09], [1.791, 2.54, 18.095], [10.306, 3.755, 11.879], [8.926, 6.031, 8.242], [8.643, 1.626, 9.18], [3.774, 10.405, 6.957], [7.137, 3.082, 13.537], [7.208, 5.635, 12.003], [4.245, 7.67, 8.189], [7.83, 5.786, 5.877], [5.281, 8.55, 10.499], [1.404, 4.589, 6.741], [1.889, 7.339, 13.379], [2.346, 8.422, 12.291], [8.938, 6.659, 6.732], [8.978, 0.225, 6.96], [0.127, 1.381, 13.184], [2.813, 1.052, 9.039], [0.025, 6.316, 11.114], [2.557, 2.417, 9.958], [1.696, 1.995, 11.243], [3.817, 4.852, 11.069], [6.242, 6.917, 12.352], [8.029, 9.513, 7.517], [3.455, 9.246, 16.512], [8.816, 2.217, 23.48], [3.568, 10.05, 22.379], [0.069, 8.611, 23.904], [5.317, 2.215, 23.481], [0.102, 3.801, 18.558], [8.816, 7.466, 23.479], [3.633, 10.346, 20.141], [1.818, 8.934, 22.087], [7.066, 10.053, 22.382], [1.817, 7.463, 23.476], [7.06, 5.12, 20.222], [0.064, 6.171, 23.846], [0.067, 4.8, 22.378], [8.822, 6.515, 19.754], [7.062, 6.173, 23.853], [1.837, 1.255, 19.786], [8.788, 0.935, 15.671], [7.068, 3.365, 23.906], [8.706, 10.459, 18.281], [5.317, 3.686, 22.091], [5.239, 8.04, 18.17], [7.068, 8.615, 23.907], [3.566, 8.612, 23.905], [7.065, 4.803, 22.381], [3.56, 2.387, 19.877], [7.068, 9.091, 18.556], [5.333, 1.274, 19.764], [7.042, 10.299, 20.262], [1.817, 3.683, 22.086], [3.565, 3.362, 23.905], [3.387, 9.036, 18.537], [7.062, 0.924, 23.855], [8.805, 0.964, 21.896], [1.798, 5.074, 18.275], [1.749, 7.881, 18.286], [0.069, 3.362, 23.904], [1.812, 0.959, 21.894], [1.785, 6.439, 19.774], [7.04, 7.59, 19.959], [3.612, 5.043, 20.123], [3.506, 3.81, 18.371], [7.043, 9.318, 16.302], [8.803, 7.944, 18.147], [5.392, 2.708, 18.179], [0.067, 10.05, 22.378], [8.816, 8.938, 22.091], [5.312, 0.963, 21.895], [0.064, 0.921, 23.848], [3.567, 4.801, 22.378], [1.814, 6.209, 21.894], [3.533, 7.58, 20.019], [1.727, 10.437, 18.303], [5.317, 7.463, 23.48], [5.311, 6.212, 21.893], [5.267, 6.528, 19.752], [5.214, 0.54, 15.227], [0.014, 10.311, 20.23], [3.567, 0.92, 23.85], [0.027, 3.506, 16.447], [5.318, 8.936, 22.092], [3.965, 8.564, 12.704], [8.804, 6.213, 21.894], [7.124, 3.829, 18.668], [8.805, 1.215, 19.832], [8.816, 3.688, 22.091], [1.817, 2.214, 23.478], [0.054, 9.075, 18.562], [3.566, 6.17, 23.849], [0.023, 7.585, 20.029], [2.278, 1.127, 15.228], [0.059, 5.07, 20.23], [5.031, 8.792, 15.483], [7.048, 2.358, 20.104], [2.482, 5.51, 14.28], [3.65, 3.999, 16.064], [6.966, 1.304, 16.399], [8.911, 5.152, 18.23], [5.606, 5.122, 15.858], [7.232, 3.845, 16.608], [3.857, 2.04, 14.248], [9.653, 9.428, 13.568], [4.786, 1.168, 12.425], [10.11, 6.889, 15.81], [4.2, 6.667, 15.186], [9.017, 8.585, 15.464], [5.33, 5.239, 18.144], [9.105, 5.022, 15.683], [8.771, 2.591, 18.302], [1.957, 3.258, 13.521], [5.884, 3.072, 14.599], [7.289, 6.417, 15.403], [0.086, 9.61, 16.506], [5.694, 10.666, 18.114], [0.101, 2.349, 20.004], [0.48, 1.273, 16.192]]}, "run_times": ["melt and quench of 2 cells with the learned potential PET-MAD, 64 runs (168 atoms): 2,114 to 5,692 s each on 4 vCPUs (AMD EPYC, Intel Xeon).", "r²SCAN relaxation, 128 runs (168 atoms): 595 to 18,327 s each on 16 vCPUs (AMD EPYC, Intel Xeon).", "HSE06 single point, 4 runs (168 atoms): 548 to 1,435 s each on 16 vCPUs (AMD EPYC, Intel Xeon)."]}